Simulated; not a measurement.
{"formula": "CoPt2Al4", "space_group": "R-3m", "property": "magnetic ground state among collinear orders", "method": {"name": "r²SCAN", "program": "dft", "known_error": "On metals of V to Ni other than oxides and halides in our tests, it told rightly whether a magnet has a net moment or is an antiferromagnet in 82 of 96, made strong magnets' net moments 14% too large on average, and gave moments to 13 of 22 that have no magnetic order. Its competing phases and elements may have used any of our builds. Put on one zero, their energies agreed within 0.13 meV per atom in nine of ten, but about one magnetic run in fifty ended in another state."}, "notes": ["The moments are spins alone, and a site's is that within a sphere whose radius is about 0.4 of its atom's shortest bond.", "The values with spin–orbit coupling rest on a further run, with no atom moved and the spins started along c. All the others leave it out.", "r²SCAN puts the magnetic metals Cr, Fe and Co too low in energy beside many of their compounds, so one that has been made can seem unstable, most of all where that element is among its competing phases.", "Plain r²SCAN's moments in the antiferromagnetic metals that we tested were about right where the measured ones are large, but 1 to 2 μB too high where those are about 2 μB or less. Plain r²SCAN also gives moments, small or large, to many metals that have no magnetic order."], "caution": "Some of these results are doubtful; see the notes after them.", "structure": {"cell": {"a": 4.179, "c": 20.332}, "sites": [["Co", "3a", 0, 0, 0], ["Pt", "6c", 0, 0, 0.2519], ["Al", "6c", 0, 0, 0.1273], ["Al", "6c", 0, 0, 0.3778]], "relaxed_in": "r²SCAN", "starting_structure": "a calculated one from the Alexandria database"}, "values": {"magnetic_order": "antiferromagnetic", "kind_of_order_is_decided_in_this_method": true, "net_moment_μB_per_formula_unit": 0.0, "site_moments_μB": {"Co": [0.88, -0.88]}, "with_spin_orbit": {"sizes_of_spin_moments_μB": {"Co": 0.9}}, "without_it_on_the_same_k_points": {"sizes_of_spin_moments_μB": {"Co": 0.88}}, "list_of_orders": [{"order": "the ground state's order (spins opposed in 2/3 of the Co–Co pairs at 4.17 Å, 1/3 at 7.18 Å and 2/3 at 7.22 Å)", "energy_meV_per_magnetic_atom": -21}, {"order": "spins opposed in 2/3 of the Co–Co pairs at 4.17 Å, 2/3 at 7.18 Å and 2/3 at 7.22 Å", "energy_meV_per_magnetic_atom": -12.2}, {"order": "no moments", "energy_meV_per_magnetic_atom": 0}]}, "ground_state": {"method": "r²SCAN", "program": "dft", "energy_above_hull_meV_per_atom": 1}, "notes_on_the_results": {"notes": ["By their coarse meshes of k-points, the list's energies can be several meV off.", "Spins are opposed in 2/3 of the Co–Co pairs at 4.18 Å. The spins form alternating (101) layers, 3.6 Å apart. Only some starts reach its moments, and DFT often gives such a metal moments that the real one lacks, so this one's may not be real.", "This is the lowest state found from seven collinear starts. The list's distances and energies, per Co, are from rougher runs with fewer k-points, on the structure relaxed from parallel spins. With the two compared states relaxed and with the full k-points, this state lies 22 meV per Co below the state without moments.", "This order opposes as many of the nearest spins as it can, but they form triangles, whose three spins can't all be opposed. So a non-collinear order, which this search leaves out, may be lower."]}}